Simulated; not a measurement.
{"formula": "ScFeGa2", "space_group": "Pnma", "property": "magnetic ground state among collinear orders", "method": {"name": "r²SCAN", "program": "dft", "known_error": "On metals of V to Ni other than oxides and halides in our tests, it told rightly whether a magnet has a net moment or is an antiferromagnet in 82 of 96, made strong magnets' net moments 14% too large on average, and gave moments to 13 of 22 that have no magnetic order. Its competing phases and elements may have used any of our builds. Put on one zero, their energies agreed within 0.13 meV per atom in nine of ten, but about one magnetic run in fifty ended in another state."}, "notes": ["The moments are spins alone, and a site's is that within a sphere whose radius is about 0.4 of its atom's shortest bond.", "Moments that are too large can reverse the polarisation's sign, as they do in iron.", "r²SCAN puts the magnetic metals Cr, Fe and Co too low in energy beside many of their compounds, so one that has been made can seem unstable, most of all where that element is among its competing phases.", "In our tests r²SCAN made most magnetic metals' net moments too large, a few by over half. A weak moment can be several times too large, and even a large one may not be real."], "caution": "Some of these results are doubtful; see the notes after them.", "structure": {"cell": {"a": 6.726, "b": 3.988, "c": 9.607}, "sites": [["Sc", "4c", 0.2175, 0.25, 0.1763], ["Fe", "4c", 0.4502, 0.25, 0.921], ["Ga", "4c", 0.0788, 0.25, 0.8325], ["Ga", "4c", 0.2838, 0.25, 0.4679]], "relaxed_in": "r²SCAN", "starting_structure": "a calculated one from the Alexandria database"}, "values": {"magnetic_order": "ferromagnetic", "kind_of_order_is_decided_in_this_method": true, "net_moment_μB_per_formula_unit": 2.4, "magnetisation_T": 0.43, "site_moments_μB": {"Sc": -0.11, "Fe": 2.7}, "spin_polarisation_at_fermi_level_percent": -29, "list_of_orders": [{"order": "parallel spins", "energy_meV_per_magnetic_atom": 0}, {"order": "spins opposed in none of the Fe–Fe pairs at 2.59 Å and all at 4.70 Å", "energy_meV_per_magnetic_atom": 7.0}, {"order": "spins opposed in none of the Fe–Fe pairs at 2.59 Å and half at 4.70 Å", "energy_meV_per_magnetic_atom": 20}, {"order": "spins opposed in 1/4 of the Fe–Fe pairs at 2.59 Å and half at 4.70 Å", "energy_meV_per_magnetic_atom": 90}, {"order": "spins opposed in all of the Fe–Fe pairs at 2.59 Å and none at 4.70 Å", "energy_meV_per_magnetic_atom": 290}]}, "ground_state": {"method": "r²SCAN", "program": "dft", "energy_above_hull_meV_per_atom": 49}, "notes_on_the_results": {"notes": ["By their coarse meshes of k-points, the list's energies can be several meV off.", "The polarisation is averaged over about 0.1 eV, and is negative since it favours the minority spin.", "This is the lowest state found from 14 collinear starts. The list's distances and energies, per Fe, are from rougher runs with fewer k-points, on the structure relaxed from parallel spins. With the two compared states relaxed and with the full k-points, the best other state lies 6.0 meV per Fe higher. The list leaves out further states, from +177 up."]}}